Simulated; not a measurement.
{"series": "cyclo[C(CH)CCHCHCH]*, on the clean faces of conductors", "what_changes": "the face", "about": "These values are gathered from the members' own records, and the series may have further members that aren't given here. A pair of members is compared in the methods that have both. The methods disagree on it if two put it in opposite orders, each by more than any stated margin, and it's otherwise too close to tell if one is within that margin. Signs are counted likewise. A percentage is null where the mean size is within the margin. Agreement between methods doesn't show that they're right.", "quantities": [{"quantity": "the energy of 6 CH4(g) → cyclo[C(CH)CCHCHCH]* + 10 H2(g), in eV", "methods_and_checks": ["Plane-wave PAW DFT. rev-vdW-DF2 made the structures and vibrations, from starts that learned potentials proposed, and r²SCAN+rVV10, optB88-vdW and RPBE are single points on those structures. optB88-vdW is close kin to rev-vdW-DF2, so their agreement shows little, and RPBE has no dispersion, so it binds large fragments too weakly. A star marks what is adsorbed. Each fragment is alone in its cell on a clean face, where a film that grows is crowded and rough. Energies are electronic, with no zero-point energy unless they say so. Against 9 binding energies of H, O and small molecules on Ru, Rh and Ir, derived from measurements, the mean absolute error was 0.33 eV (29% of the mean size) in rev-vdW-DF2, 0.49 (43%) in r²SCAN+rVV10, 0.33 (29%) in optB88-vdW and 0.29 (25%) in RPBE. In rev-vdW-DF2, all of them were too strong. RPBE's error is mostly that of NH₃ and two alkanes, which it binds too weakly or not at all. In rev-vdW-DF2, 7 differences between them of over 0.2 eV (0.61 on average) were 25% off, and 100% had the right sign. So rev-vdW-DF2 missed our pass mark (0.2 eV and 25%, with differences under 50% off and 85% right in sign). Trends between faces are barely tested. No measured case had a halogen, a precursor or a large ligand, or was on Mo or a compound."], "members": [{"member": "Al₃Sc(111)", "rev-vdW-DF2": 6.39, "r²SCAN+rVV10": 7.27, "optB88-vdW": 6.3, "RPBE": 8.2}, {"member": "IrSi(011)", "rev-vdW-DF2": 6.82, "r²SCAN+rVV10": 7.49, "optB88-vdW": 6.91, "RPBE": 8.48}, {"member": "Ni₂Al₃(10-11)", "rev-vdW-DF2": 6.2, "r²SCAN+rVV10": 7.08, "optB88-vdW": 6.03, "RPBE": 7.73}, {"member": "Pt(111)", "rev-vdW-DF2": 6.54, "r²SCAN+rVV10": 7.1, "optB88-vdW": 6.65, "RPBE": 8.65}, {"member": "PtSi(011)", "rev-vdW-DF2": 6.66, "r²SCAN+rVV10": 7.34, "optB88-vdW": 6.54, "RPBE": 7.87}, {"member": "ZrSi₂(021)", "rev-vdW-DF2": 5.87, "r²SCAN+rVV10": 6.75, "optB88-vdW": 5.84, "RPBE": 7.7}], "agreement": {"margin": 0.05, "all methods but RPBE": {"on_each_member's_sign": {"agree": 6, "disagree": 0}, "on_each_pair's_order": {"agree": 12, "disagree": 2, "too_close_to_tell": 1}}, "all methods": {"on_each_member's_sign": {"agree": 6, "disagree": 0}, "on_each_pair's_order": {"agree": 9, "disagree": 4, "too_close_to_tell": 2}}, "r²SCAN+rVV10 against rev-vdW-DF2": {"on_each_member's_sign": {"agree": 6, "disagree": 0}, "on_each_pair's_order": {"agree": 13, "disagree": 1, "too_close_to_tell": 1}, "mean_difference": 0.758, "mean_absolute_difference_as_percent_of_the_mean_size": 11.8, "mean_absolute_difference_in_changes_between_members_as_percent_of_their_mean_size": 38.7}, "optB88-vdW against rev-vdW-DF2": {"on_each_member's_sign": {"agree": 6, "disagree": 0}, "on_each_pair's_order": {"agree": 14, "disagree": 1}, "mean_difference": -0.035, "mean_absolute_difference_as_percent_of_the_mean_size": 1.6, "mean_absolute_difference_in_changes_between_members_as_percent_of_their_mean_size": 33.3}, "RPBE against rev-vdW-DF2": {"on_each_member's_sign": {"agree": 6, "disagree": 0}, "on_each_pair's_order": {"agree": 11, "disagree": 3, "too_close_to_tell": 1}, "mean_difference": 1.69, "mean_absolute_difference_as_percent_of_the_mean_size": 26.4, "mean_absolute_difference_in_changes_between_members_as_percent_of_their_mean_size": 88.4}}}]}